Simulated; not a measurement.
{"formula": "BP0.369As0.631", "space_group": "F-43m", "property": "random alloy", "of": {"alloy": "BP1-xAsx", "x": 0.631}, "method": {"name": "r²SCAN on a special quasirandom cell of 130 atoms, at 0 K and without the entropy of mixing; the gap is HSE06's without spin–orbit coupling, self-consistent on one k-point, plus what a dense mesh adds in the end members, and with degenerate band edges averaged", "program": "The DFT code, and icet 4.0 for the arrangement", "known_error": "In our tests on 14 alloys of tetrahedral semiconductors, the gap (with spin–orbit coupling, where that was calculated) was on average 0.2 eV narrower than the measured one (mostly at low temperature); outside the nitrides the bowing was on average 0.1 eV off, and usually too small; and six alloys' interaction parameters lay on average 0.03 eV from those fitted to phase diagrams, usually above."}, "notes": ["The distances are means over each shared site's 4 nearest atoms.", "Our list of phases has no other structure of this formula, so none was compared.", "Coordinates of k are in the reciprocal axes of the conventional cell."], "values": {"band_gap_eV": 1.86, "band_gap_with_spin_orbit_eV": 1.81, "gap_type": "indirect", "valence_top_at": "Γ", "conduction_bottom_at": "near k = (0.83, 0, 0)", "bowing_at_this_x_eV": 0.11, "end_members_gaps_in_this_structure_eV": {"BP": 1.96, "BAs": 1.84}, "mixing_energy_meV_per_atom": 10.4, "interaction_parameter_eV_per_shared_site": 0.09, "formation_energy_eV_per_atom": -0.234, "density_g_per_cm3": 4.47, "volume_Å3_per_atom": 12.91, "volume_above_vegards_law_percent": -0.1, "mean_nearest_neighbour_distances_Å": {"B–P": 1.98, "B–As": 2.06}}, "structure": {"cell": {"a": 4.691}, "sites": [["B", "4a", 0, 0, 0], [{"P": 0.369, "As": 0.631}, "4c", 0.25, 0.25, 0.25]], "relaxed_in": "r²SCAN", "starting_structure": "one between the relaxed BP and BAs, both begun in the structure of BP, which is a measured one from the Crystallography Open Database"}, "ground_state": {"method": "r²SCAN", "program": "dft", "energy_above_hull_meV_per_atom": 28}, "notes_on_the_results": {"notes": ["The gap with spin–orbit coupling is HSE06's, less the 0.05 eV that the coupling takes from r²SCAN's gap in this cell.", "Among measured and predicted phases the hull is of B6P (R-3m), As and BP (F-43m), and lies 18 meV per atom below the end members in this structure, from which the mixing energy is taken.", "The structure is the supercell's average, in BP's symmetry, and the atoms lie up to 0.12 Å from its sites. A learned potential took the relaxation's first steps, and DFT finished it.", "The formation energy is relative to α-rhombohedral B, black As (not its usual form) and black P (measured enthalpies start from red P or else from white P, which lies higher)."]}, "run_times": {"this_property": ["r²SCAN single point, 6 runs (2 atoms): from 1 s (12×12×12 k-mesh) to 6 s (520 k-points) on 4 vCPUs, summing to 18 s.", "r²SCAN relaxation, 2 runs (2 atoms, 7×7×7 k-mesh): 1 s (3 steps) and 2 s (4 steps) on 4 vCPUs.", "r²SCAN relaxation (130 atoms, 2×2×2 k-mesh, 4 steps): 3.5 min on 16 vCPUs (AMD EPYC).", "r²SCAN single point with band energies, 6 runs (2 atoms): from 1 s (7×7×7 k-mesh, bands at 97 k-points) to 3 s (65 k-points, bands at 3 k-points) on 4 vCPUs, summing to 12 s.", "r²SCAN single point with band energies (130 atoms, 1 k-point, bands at 16 k-points): 4.5 min on 16 vCPUs (AMD EPYC).", "The learned potential PET-MAD, first guess at the structure, which DFT may not use (2 atoms): 10 s on 4 vCPUs (Intel Xeon).", "The learned potential PET-MAD, relaxations of the shaken end members, with the choice of their supercell (130 atoms): 46 s on 4 vCPUs (Intel Xeon).", "HSE06 single point with band energies, 4 runs (2 atoms, bands at 3 k-points): from 4 s (65 k-points) to 7 s (8×8×8 k-mesh) on 16 vCPUs (AMD EPYC), summing to 23 s.", "icet and the learned potential PET-MAD, search for a special quasirandom structure, and its relaxation to start DFT from (130 atoms): 34 s on 4 vCPUs (Intel Xeon).", "r²SCAN+SOC single point with band energies, 2 runs (2 atoms, 65 k-points, bands at 3 k-points): 5 to 11 s each on 4 vCPUs (Intel Xeon).", "r²SCAN+SOC single point with band energies (130 atoms, 1 k-point, bands at 2 k-points): 21 min on 16 vCPUs (AMD EPYC).", "HSE06 single point with unfolded bands (130 atoms, 1 k-point, bands at 3 k-points): 11 min on 16 vCPUs (AMD EPYC).", "Together these used 11 vCPU-hours.", "Its runs, timed or not, include those on its pure end members."]}}